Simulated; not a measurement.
{"formula": "ScTiSn", "space_group": "P4/nmm", "property": "magnetic ordering temperature, exchange couplings and magnons", "method": {"name": "r²SCAN linear response, with a classical Monte Carlo", "program": "The DFT code and UppASD 6.0.2"}, "notes": ["The spins are turned slightly, with all the electrons free to relax, and the energy is mapped on E = −Σ J e·e over pairs of unit vectors, so a positive J favours parallel spins.", "The response is on a k-mesh of 432 points, with 132 empty bands and a smearing of 0.1 eV.", "The Curie–Weiss temperature is much rougher than an ordering temperature, and can have the wrong sign where couplings compete.", "A coupling's neighbours are the number of such pairs that an atom of its first site has, on average.", "The values leave out spin–orbit coupling.", "The remaining notes are on the crystal's structure and ground state.", "r²SCAN can give a metal moments that are too large, or that the real one lacks, and can choose the wrong order."], "caution": "Some of these results are doubtful; see the notes after them.", "values": {"neel_temperature_K": 117, "mean_field_temperature_K": 249, "curie_weiss_temperature_K": 228, "model_keeps_the_order": true, "magnon_bandwidth_meV": 426, "fastest_magnon_speed_km_per_s": 7.1, "mean_spins_with_what_they_induce_μB": {"Ti": 0.88}, "chief_couplings": [{"pair": "Ti–Ti", "distance_Å": 2.91, "neighbours": 4, "spins": "parallel", "J_meV": 22.7}, {"pair": "Ti–Ti", "distance_Å": 4.12, "neighbours": 4, "spins": "parallel", "J_meV": -8.0}, {"pair": "Ti–Ti", "distance_Å": 6.51, "neighbours": 8, "spins": "parallel", "J_meV": 1.1}, {"pair": "Ti–Ti", "distance_Å": 8.68, "neighbours": 8, "spins": "opposed", "J_meV": -0.31}, {"pair": "Ti–Ti", "distance_Å": 8.74, "neighbours": 4, "spins": "parallel", "J_meV": -2.2}, {"pair": "Ti–Ti", "distance_Å": 9.21, "neighbours": 8, "spins": "parallel", "J_meV": 0.9}]}, "structure": {"origin_choice": 2, "cell": {"a": 4.12, "c": 7.644}, "sites": [["Sc", "2c", 0.25, 0.25, 0.3366], ["Ti", "2a", 0.75, 0.25, 0], ["Sn", "2c", 0.25, 0.25, 0.7319]], "relaxed_in": "r²SCAN", "starting_structure": "a calculated one from the Alexandria database"}, "ground_state": {"method": "r²SCAN", "program": "dft", "energy_above_hull_meV_per_atom": 0, "magnetic_order": "antiferromagnetic"}, "notes_on_the_results": {"notes": ["In this calculation it is a metal.", "All of one atom's couplings add up to: Ti +64.4 meV. In such a sum each counts as positive where it favours this order. The model fades them out between 7 and 14 Å, and each sum is of the faded ones, though the chief couplings are given whole. In the model, parallel spins lie 2.7 meV per spin above this order, with the structure held.", "In the model this order is stable against every small turn, so no spiral, canting or other order lies lower.", "Moments this small change their size as they turn, which the model leaves out, so the temperatures may be wrong by a factor of two or more. Couplings that oppose this order cancel 42% of those that favour it. The Monte Carlo's figure is sensitive to errors in that share.", "The magnons are from linear spin-wave theory without anisotropy. The higher magnons would be broadened by the electrons' spin flips. The model holds these small moments at a fixed size, so its magnons may be far off."]}, "run_times": {"this_property": ["r²SCAN single point (12 atoms, 64 k-points, spin-polarised, light settings): 12 s on 4 vCPUs (AMD EPYC).", "r²SCAN single point with exchange couplings (12 atoms, 432 k-points, spin-polarised): 24 min on 16 vCPUs (AMD EPYC).", "UppASD, classical Heisenberg Monte Carlo temperature scan with the model's ground state and spin waves (4 spins and 332 couplings per cell, supercells of some thousands of spins): 33 s on 16 vCPUs (AMD EPYC).", "Together these used 6.5 vCPU-hours."]}}